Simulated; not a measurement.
{"formula": "UOF4", "space_group": "R3m", "property": "Bader charges", "method": {"name": "r²SCAN, with Bader's analysis of the density", "program": "our DFT code", "known_error": "In our tests on over 100 crystals, our DFT code's and VASP's mean charges of an element differed by 0.01 e in the median, and by about 0.3 e at most, in perchlorates, where our DFT code's match a calculation with all the electrons."}, "notes": ["Sites are numbered by element in the order of the structure's list, and are given only where an element's atoms differ by 0.05 e or more.", "A Bader charge is not an oxidation state: in a salt it's usually smaller, and in an alloy it also counts how the atoms share the space.", "Our own script averages the atoms' charges, and gives any maximum of the density on a bond between two like atoms of a non-metal or metalloid to those atoms.", "The values leave out spin–orbit coupling.", "The remaining notes are on the crystal's structure and ground state.", "Where empty 5f levels set the gap, that in r²SCAN can be far narrower than a hybrid functional's, and we haven't tested it against measurement.", "With spin–orbit coupling a gap in r²SCAN is usually too narrow, so it needn't be nearer the real one than the gap without."], "structure": {"cell": {"a": 13.348, "c": 5.68}, "sites": [["U", "9b", 0.1379, 0.8621, 0], ["O", "9b", 0.196, 0.804, 0.2012], ["F", "9b", 0.0748, 0.9252, 0.7718], ["F", "9b", 0.0774, 0.9226, 0.261], ["F", "18c", 0.0912, 0.3801, 0.7485]], "relaxed_in": "r²SCAN", "starting_structure": "a measured one from the Crystallography Open Database"}, "values": {"mean_charges_e": {"U": 3.28, "O": -0.76, "F": -0.63}, "charges_of_unlike_sites_e": {"F1": -0.54, "F2": -0.58, "F3": -0.7}, "mean_basin_volumes_Å3": {"U": 14.1, "O": 18.2, "F": 15.8}}, "ground_state": {"method": "r²SCAN", "program": "our DFT code", "energy_above_hull_meV_per_atom": 27, "magnetic_order": "none"}, "run_times": {"this_property": ["Our DFT code, r²SCAN single point with Bader charges (18 atoms, 135 k-points): 93 s on 4 vCPUs (AMD EPYC)."]}}